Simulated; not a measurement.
{"formula": "Ti3Ir2Ga3", "space_group": "P-62m", "property": "electron–phonon coupling and superconductivity", "method": {"name": "Harmonic phonons and their coupling to the electrons by linear response in PBEsol, with spin–orbit coupling, and then the isotropic Eliashberg equations, with an assumed μ* of 0.13, the conventional value (arXiv:cond-mat/9604124), which we take at the phonons' root mean square energy", "program": "dft", "known_error": "In our tests on 11 heavy superconductors it gave 0.4 to 3.4 times the measured transition temperatures, and typically 0.8 times."}, "notes": ["The mesh of phonons stands for a supercell 12 Å wide. The electrons' smearing of 0.4 eV, with which the phonons were calculated, can hide a weak charge-density wave. For the sums over the Fermi surface, the phonons and their coupling were interpolated onto a much denser mesh.", "A transition temperature of zero means that none was found down to 0.1 K.", "It's in PBEsol since we don't run r²SCAN's linear response with spin–orbit coupling."], "caution": "Some of these results are doubtful; see the notes after them.", "values": {"electron_phonon_coupling_lambda": 0.32, "lambda_by_the_element_that_moves": {"Ti": 0.13, "Ir": 0.07, "Ga": 0.12}, "three_lowest_branches_share_of_lambda_percent": 20, "most_strongly_coupled_share_of_the_zone_that_gives_half_of_lambda_percent": 32, "superconducting_temperature_K": 0.0, "superconducting_temperature_at_other_mu_star_K": {"0.10": 0.18, "0.16": 0}, "superconducting_temperature_anisotropic_K": 0.0, "sommerfeld_coefficient_with_phonon_enhancement_mJ_per_K2_per_mol_of_formula_units": 7.9, "states_of_both_spins_at_fermi_level_per_eV_per_atom": 0.31, "plasma_energy_eV": 2.1, "root_mean_square_fermi_speed_1e6_m_per_s": 0.29, "coupling_weighted_logarithmic_mean_phonon_energy_meV": 18, "coupling_weighted_root_mean_square_phonon_energy_meV": 21, "lambda_times_mean_square_phonon_energy_meV2": 140, "phonon_energy_below_which_half_of_lambda_lies_meV": 18, "highest_phonon_energy_meV": 42}, "structure": {"cell": {"a": 7.004, "c": 2.962}, "sites": [["Ti", "3f", 0.4026, 0, 0], ["Ir", "2d", "1/3", "2/3", 0.5], ["Ga", "3g", 0.7669, 0, 0.5]], "relaxed_in": "r²SCAN", "starting_structure": "a calculated one, made by putting other elements into a structure from the Materials Project or the Crystallography Open Database and relaxing it with the learned potential PET-OMat"}, "ground_state": {"method": "r²SCAN", "program": "dft", "energy_above_hull_meV_per_atom": 61, "magnetic_order": "none"}, "notes_on_the_results": {"notes": ["The values aren't for the structure given, but for the one to which it relaxes again in PBEsol without spin–orbit coupling, where its volume is 1.7% smaller.", "With an eighth of the points on the mesh for the Fermi surface, λ comes out 2% lower. The full mesh's density of states is within 3% of the converged one. The phonons' own mesh wasn't refined."]}, "run_times": {"this_property": ["PBEsol single point, 2 runs (8 atoms): 8 s (128 k-points) and 16 s (833 k-points) on 4 vCPUs (Intel Xeon).", "PBEsol relaxation (8 atoms, 351 k-points, 5 steps): 20 s on 4 vCPUs (Intel Xeon).", "PBEsol+SOC DFPT electron–phonon coupling with its ground state, Boltzmann resistivity and Eliashberg equations (8 atoms, 432 k-points, 16-point q-mesh, 5,488-point fine k- and q-mesh): 37 min on 60 vCPUs (Intel Xeon).", "Together these used 37 vCPU-hours."]}}